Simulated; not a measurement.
{"title": "A matched pair for the selective deposition of TaN: TaCl₅, with BuSH as the inhibitor, on Ru(0001) and on SiO₂", "precursor": "TaCl₅ [tantalum pentachloride]", "inhibitor": "BuSH [butanethiol]", "co-reactant": "NH₃ [ammonia]", "series": ["Selective deposition: TaCl₅ [tantalum pentachloride], after BuSH [butanethiol], on two surfaces. The first is each member in turn, and the second is amorphous SiO₂ with 4.1 OH per nm²", "Selective deposition: each precursor, after BuSH [butanethiol], on two surfaces. The first is bare Ru(0001), and the second is amorphous SiO₂ with 4.1 OH per nm²"], "method": "Plane-wave PAW DFT, on periodic slabs. Learned potentials quenched any glass and proposed the poses and paths, and r²SCAN+rVV10 refined the lowest, so it gives the structures, bond lengths and charges. The other functionals' energies are single points on those structures, with hybrids only where the slab has a gap. A lower pose or path may exist, and only a few sorts of first reaction were searched. On a layer those were up to three sorts at what is left of the surface, and one attack on the inhibitor.", "known_errors": "Such calculations failed our test of whether they predict a measured selectivity. A kinetic rule, which we fixed beforehand, turned their energies into a call of growth on one surface, on the other, or with no selectivity. It was right for 22 of 50 published cases (44%), where always saying “no selectivity” is right for 25. Of the 25 selective cases it got 6 and had 3 backwards, and it called 9 of the other 25 selective. Where all the functionals agreed it was right for 19 of 38. On 24 further cases it got 11, as does that same guess. This tests the slabs, the energies and that rule together, and says nothing of any one energy's accuracy. The simpler comparisons of rates that are given here weren't tested themselves, and neither they nor the methods' agreement should be read as a forecast of whether or where a film grows. Each surface is one small, ideal patch, which is taken to stay as it is. A rate is that of the most reactive site that was found, however scarce, so a face with few such sites can seem as reactive as one with many. Steps, grain boundaries, dirt, later reactions, the precursor's decomposition in the gas and the growth of nuclei are left out, so a ratio of first steps' rates isn't a film's selectivity. This method's transition states missed our check against measurements: r²SCAN+rVV10 put 18 of 19, mostly of small molecules on silicon and metals, lower against the gas than experiments do, and was off by 0.38 eV on average (76% of their mean size, or 3.7 decades in a rate at 250 °C), and rev-vdW-DF2 by 0.30 eV (59%). A second check judged r²SCAN+rVV10's mean errors by pass marks that we fixed beforehand. Its measurements are mostly of small molecules, and its desorptions mostly of weakly bound ones, near 200 K. The 55 free-energy barriers to desorption from metals were 22% off, mostly too high, which passes, but is no better than guessing one value for all (rev-vdW-DF2 was 30% off, mostly too low, and misses). Without Au and Ag r²SCAN+rVV10's error is 32%, which would miss. The 31 on bare oxides and graphite were 18% off, which passes (rev-vdW-DF2 was 29% off, and misses). The 20 prefactors of desorption were 1.5 decades off, mostly too high, which only just passes, but is no better than guessing one value for all. The 16 free-energy barriers to a first reaction on metals were 26% off, mostly too low, which misses (rev-vdW-DF2 was 26% off, mostly too low, and misses). The 14 free-energy barriers to a layer's decomposition on metals were 51% off, mostly too high, which misses, and is no better than guessing one value for all (rev-vdW-DF2 was 50% off, and misses). The worst was four times too high, in a perfect layer that left its fragments no free site, and 3 more layers gave no value. The 10 chances that a precursor reacts at a collision were 4.2 decades off, too high in 8, which misses, and is no better than guessing one value for all (rev-vdW-DF2 was 4.0 decades off, too high in 8, and misses). About half of those references are our estimates from the dose that saturates a face, whereas the calculation is for its best site. The 12 chances that H₂ or CH₄ reacts at a collision with a metal were 1.6 decades off, too high in 12, which passes (rev-vdW-DF2 was 1.0 decades off, too high in 10, and passes). The 43 full layers' densities were 27% off, which misses. On metals the outcome was right for 42 of 43 molecules that react on heating, and 18 of 27 that leave whole, which misses. Another 5 of its slowest cases hadn't ended. No rate was checked for a precursor of Mo, Ru or Hf, on a native oxide, or for any precursor on a layer. The SiO₂ slab isn't in its lowest form. The values here count from the slab as it was prepared, unless they say otherwise.", "definitions": "Energies are electronic ones, in eV, with no zero-point term. A binding energy, a top and a reaction energy count from the surface and the molecule apart, and are negative where they lie lower. A reaction's top is its highest saddle, or what stands in for one, and its products may lie higher still. Its barrier is that top above the whole molecule's bound state, as it's given. No barrier was searched between that state and the gas or a path's start, so the desorption barrier is taken as the binding's size. A reaction's values are those of the site where its path was followed, and its product may lie lower at another. A table of the fastest reaction's rates takes each method's own fastest at each temperature. But on a layer each reaction's way in from the gas was followed too, and gives the top where it's the harder step. A layer's loss counts from the intact layer, with any co-reactant apart. It's that of one of the better-held molecules, so a weaker one may go sooner, and the last ones later. A method that has no value for it is given r²SCAN+rVV10's in the fates. Those and the uptakes are a freshly dosed layer's, before any co-reactant. A star marks what is bound to the surface, and ·H a molecule or ligand that has taken up a hydrogen.", "rates": {"about": "Rates are by transition-state theory, from each named method's energies on r²SCAN+rVV10's structures, with a value for each temperature. The spread is the range of the methods' logarithms. rev-vdW-DF2 and optB88-vdW are close kin, so their agreement shows little. Gases are ideal, with their translation, rigid rotation, symmetry number and spin. Calculated vibrations are r²SCAN+rVV10's harmonic ones, of the whole molecule and of the surface's light atoms that it engages. A small imaginary one counts as real, and any under 50 cm⁻¹ is raised to that. Vibrations from the clean face are r²SCAN+rVV10's harmonic ones for the same sort of state without the inhibitor, so they leave out any entropy that crowding takes. Estimated vibrations come from a rule of ours, which turns a gas's rigid motions into soft vibrations and is fitted to calculated ones, so their prefactors are only typical ones. On 919 calculated states, most of them outside that fit, it misses the free energy's thermal part by 12% on average (about 13-fold in a rate at 280 °C), and by far more with bulky ligands, so it's shifted to match a like calculated state where there is one. Every site is taken to cover 0.2 nm², to match the calculated one, to ignore its neighbours and to trap each molecule that strikes it while it's empty. Desorption follows from that by detailed balance. “At once” marks a constant over kT/h, about 10¹³ s⁻¹, where this theory fails and no spread is given. A reaction's rate is how fast an unreacted site is converted for good, if that were its only reaction. A product can fall back until its by-product leaves, or until a further step uses it up, which is assumed to take a second. Only the time that a site spends unreacted is counted, so a rate can exceed that step's. A layer's group that leaves as a molecule counts as lost only once it's in the gas. An H atom that splits off an arriving molecule on a metal is assumed not to return. The rate includes the wait for a molecule, so it can't exceed the collisions, and methods that all reach that limit may still differ on the barrier. Tunnelling, other conformers and a weakly bound molecule's free gliding are left out, so the spread isn't the whole error. These are single steps on an ideal face, and not rates of growth.", "celsius": [250, 400, 550], "pressures_Pa": {"precursor": 10, "inhibitor": 100, "co-reactant": 100}}, "surfaces": {"Ru(0001)": {"is": "bare Ru(0001)", "work_function_eV": {"r²SCAN+rVV10": 5.15}}, "SiO₂": {"is": "amorphous SiO₂ with 4.1 OH per nm²", "note": "This is one patch of 1.5 nm² of one glass, whose sites differ from each other and from other patches'. It has strained small rings, and hollows about 5 Å deep.", "slab's_band_edges_from_the_vacuum_eV": {"r²SCAN+rVV10": {"highest_filled": -8.15, "lowest_empty": -1.93}, "HSE06-D3(BJ)": {"highest_filled": -9.09, "lowest_empty": -1.75}}}}, "precursor_on_the_clean_surfaces": {"Ru(0001)": {"cell": "1.01 nm², 64 atoms before the gas, 3×3 k-points and 510 eV", "whole_molecule": {"held_by": "3 bonds between its Ta and the face's Ru and 6 bonds between its Cl and the face's Ru", "shortest_distances_Å": {"its Ta to the face's Ru": 2.49, "its Cl to the face's Ru": 2.43}, "its_most_stretched_bond": "Ta–Cl, by 15%", "bader_charge_of_the_bound_molecule_e": -0.68, "binding_energy_eV": {"r²SCAN+rVV10": -4.08, "rev-vdW-DF2": -3.48, "optB88-vdW": -3.35, "spread": "0.73 eV (18%)"}, "vibrations": "calculated", "desorption": {"log10_prefactor_per_second_at_400_C": 17.4, "log10_rate_constant_per_second": {"r²SCAN+rVV10": [-20.6, -12.1, -6.8], "rev-vdW-DF2": [-14.8, -7.6, -3.1], "optB88-vdW": [-13.6, -6.6, -2.3], "spread": [7.0, 5.5, 4.5]}}}, "fastest_reaction_by_r²SCAN+rVV10_at_400_C": {"equation": "TaCl₅ → TaCl₄* + Cl*", "doubts": ["Some of these results are doubtful; see the notes after them."], "sort": "scission of its Ta–Cl bond", "lengths_at_its_top_Å": {"Ta–Cl, parting": 3.09}, "bader_charge_of_the_gas's_atoms_at_its_end_e": -0.76, "reaction_energy_eV": {"r²SCAN+rVV10": -4.8, "rev-vdW-DF2": -4.12, "optB88-vdW": -4.01, "spread": "0.79 eV (16%)"}, "vibrations": "calculated", "log10_prefactor_per_second_at_400_C": 12.6, "notes_on_the_results": {"doubts": ["Its reaction energy is that of a lower form of the product, to which no way was calculated."]}}}, "SiO₂": {"cell": "1.45 nm², 101 atoms before the gas, 1×1 k-points and 540 eV", "whole_molecule": {"held_by": "1 bond between its Ta and the face's O and 1 hydrogen bond between its Cl and the face's H", "shortest_distances_Å": {"its Ta to the face's O": 2.24, "its Cl to the face's H": 2.37}, "its_most_stretched_bond": "Ta–Cl, by 4%", "bader_charge_of_the_bound_molecule_e": -0.05, "binding_energy_eV": {"r²SCAN+rVV10": -1.22, "rev-vdW-DF2": -1.0, "optB88-vdW": -1.18, "HSE06-D3(BJ)": -1.23, "ωB97M-V": -1.25, "spread": "0.25 eV (20%)"}, "vibrations": "calculated", "desorption": {"log10_prefactor_per_second_at_400_C": 17.4, "log10_rate_constant_per_second": {"r²SCAN+rVV10": [6.8, 9.2, 10.6], "rev-vdW-DF2": [8.9, 10.8, 12.0], "optB88-vdW": [7.2, 9.5, 10.9], "HSE06-D3(BJ)": [6.7, 9.1, 10.6], "ωB97M-V": [6.5, 9.0, 10.5], "spread": [2.4, 1.8, 1.5]}}}, "fastest_reaction_by_r²SCAN+rVV10_at_400_C": {"equation": "O–H* + TaCl₅ → O–TaCl₄* + HCl", "doubts": ["Some of these results are doubtful; see the notes after them."], "sort": "exchange of its Cl with the face's O–H", "lengths_at_its_top_Å": {"O–H, parting": 2.29, "H–Cl, forming": 1.29, "Ta–O, forming": 1.92}, "reaction_energy_with_the_by_product_in_the_gas_eV": {"r²SCAN+rVV10": -0.92, "rev-vdW-DF2": -0.73, "optB88-vdW": -0.89, "HSE06-D3(BJ)": -0.94, "ωB97M-V": -1.03, "spread": "0.30 eV (33%)"}, "desorption_barrier_of_the_by_product_eV": {"r²SCAN+rVV10": 0.22, "rev-vdW-DF2": 0.19, "optB88-vdW": 0.23, "HSE06-D3(BJ)": 0.23, "ωB97M-V": 0.19, "spread": "0.04 eV (18%)"}, "vibrations": "calculated", "log10_prefactor_per_second_at_400_C": 15.1, "notes_on_the_results": {"doubts": ["Another proposed path, which might be lower, came to nothing in DFT.", "Its saddle is very loose, or another motion's."]}}}}, "inhibitor_on_the_clean_surfaces": {"Ru(0001)": {"cell": "1.01 nm², 64 atoms before the gas, 3×3 k-points and 510 eV", "whole_molecule": {"held_by": "2 bonds between its S and the face's Ru", "shortest_distances_Å": {"its S to the face's Ru": 2.3}, "bader_charge_of_the_bound_molecule_e": -0.01, "binding_energy_eV": {"r²SCAN+rVV10": -2.08, "rev-vdW-DF2": -1.77, "optB88-vdW": -1.71, "spread": "0.37 eV (18%)"}, "vibrations": "calculated", "desorption": {"log10_prefactor_per_second_at_400_C": 18.0, "log10_rate_constant_per_second": {"r²SCAN+rVV10": [-1.2, 3.1, 5.8], "rev-vdW-DF2": [1.8, 5.5, 7.7], "optB88-vdW": [2.4, 5.9, 8.1], "spread": [3.6, 2.8, 2.3]}}}, "fastest_reaction_by_r²SCAN+rVV10_at_400_C": {"equation": "BuSH → SBu* + H*, by S–H scission", "sort": "scission of its S–H bond", "lengths_at_its_top_Å": {"S–H, parting": 1.4}, "bader_charge_of_the_gas's_atoms_at_its_end_e": -0.54, "vibrations": "calculated", "log10_prefactor_per_second_at_400_C": 12.3}, "other_reactions": [{"equation": "BuSH → C₄H₉S* + H*, by C–H scission", "doubts": ["Some of these results are doubtful; see the notes after them."], "notes_on_the_results": {"doubts": ["Its reaction energy is that of a lower form of the product, to which no way was calculated."]}}]}, "SiO₂": {"cell": "1.45 nm², 101 atoms before the gas, 1×1 k-points and 540 eV", "whole_molecule": {"held_by": "2 hydrogen bonds between its S and the face's H", "shortest_distances_Å": {"its S to the face's H": 2.17}, "bader_charge_of_the_bound_molecule_e": 0.09, "binding_energy_eV": {"r²SCAN+rVV10": -0.94, "rev-vdW-DF2": -0.9, "optB88-vdW": -1.14, "HSE06-D3(BJ)": -1.03, "ωB97M-V": -0.94, "spread": "0.24 eV (26%)"}, "vibrations": "calculated", "desorption": {"log10_prefactor_per_second_at_400_C": 17.2, "log10_rate_constant_per_second": {"r²SCAN+rVV10": [9.5, 11.2, 12.3], "rev-vdW-DF2": [9.9, 11.6, 12.6], "optB88-vdW": [7.5, 9.7, 11.1], "HSE06-D3(BJ)": [8.6, 10.6, 11.8], "ωB97M-V": [9.5, 11.3, 12.3], "spread": [2.4, 1.9, 1.5]}}}, "fastest_reaction_by_r²SCAN+rVV10_at_400_C": {"equation": "OH* + BuSH → SBu* + H₂O", "sort": "condensation of its S–H with the face's O–H group", "lengths_at_its_top_Å": {"S–H, parting": 1.68, "Si–O, parting": 1.74, "H–O, forming": 1.16, "Si–S, forming": 2.47}, "desorption_barrier_of_the_by_product_eV": {"r²SCAN+rVV10": 0.2, "rev-vdW-DF2": 0.06, "optB88-vdW": 0.13, "HSE06-D3(BJ)": 0.06, "ωB97M-V": 0.17, "spread": "0.14 eV (70%)"}, "vibrations": "calculated", "log10_prefactor_per_second_at_400_C": 11.9}, "other_reactions": [{"equation": "BuSH → SBu* + H*, by S–H scission, opening one of the face's Si–O bonds", "notes_on_the_results": {"doubts": ["At 400 °C its product mostly falls back.", "A path with a saddle 0.12 eV lower was passed over, for its poorer product or its other stages."]}}]}}, "inhibitor_layers": {"Ru(0001)": {"form": "a layer of C₄H₉S from BuSH, held by S–Ru bonds (BuSH → C₄H₉S* + ½ H₂)", "molecules_in_the_cell": 9, "molecules_per_nm2": 5.7, "height_Å": 7.7, "bonds_to_the_face": {"S–Ru": {"for_each_molecule": 2.8, "mean_Å": 2.37}}, "share_of_the_face_hidden_from_above": 0.99, "widest_opening_from_above_Å": 0.2, "widest_opening_with_one_missing_Å": 2.3, "energy_of_adding_the_first_eV": {"r²SCAN+rVV10": -2.93, "rev-vdW-DF2": -2.64, "optB88-vdW": -2.6, "spread": "0.33 eV (11%)"}, "loss_by_heat": {"equation": "C₄H₉S* → C₄H₉* + S*", "doubts": ["Some of these results are doubtful; see the notes after them."], "reaction_energy_eV": {"r²SCAN+rVV10": 0.16, "rev-vdW-DF2": 0.11, "optB88-vdW": 0.09, "spread": "0.07 eV (44%)"}, "vibrations": "calculated and estimated", "log10_rate_of_crossing_its_top_per_molecule_per_second": {"r²SCAN+rVV10": [6.3, 7.8, 8.8], "rev-vdW-DF2": [6.8, 8.2, 9.1], "optB88-vdW": [6.5, 8.0, 8.9], "spread": [0.5, 0.4, 0.3]}, "notes_on_the_results": {"doubts": ["By r²SCAN+rVV10 at 400 °C its product mostly falls back, so its rate of crossing is an upper limit on its decomposing by this path.", "In C₄H₉S* → C₄H₉* + S* nothing was followed to the gas. Its products were reached by no joined path, and may still lie far above their lowest places. So the molecule may decompose nearly as fast as it crosses that top.", "Its reaction energy is that of a lower form of the product, to which no way was calculated.", "The layer is crowded, in that its weakest molecule gains 1.0 eV less than a lone one in r²SCAN+rVV10. Any one molecule's loss can relieve that, so a fast loss may only thin the layer.", "Some states of C₄H₉S* → C₄H₈ + SH* were found at another of the layer's molecules than its first path, so the atoms that are listed for those may be a bystander's."]}}, "loss_by_NH₃": {"equation": "C₄H₉S* + NH₃ → BuSH + NH₂*", "doubts": ["Some of these results are doubtful; see the notes after them."], "reaction_energy_with_the_by_product_in_the_gas_eV": {"r²SCAN+rVV10": 1.81, "rev-vdW-DF2": 1.71, "optB88-vdW": 1.83, "spread": "0.12 eV (7%)"}, "vibrations": "calculated", "log10_rate_per_molecule_per_second": {"r²SCAN+rVV10": [-9.7, -7.1, -5.4], "rev-vdW-DF2": [-10.3, -7.6, -5.8], "optB88-vdW": [-10.2, -7.5, -5.7], "spread": [0.6, 0.5, 0.4]}, "notes_on_the_results": {"doubts": ["A stretch of its way has no located saddle, and a higher one may lie there.", "This is of NH₃'s binding. The face has rearranged under the bound molecule, in that 1 of its Ru–S bonds parted. The binding includes that, and no barrier to it was searched for.", "The layer is crowded, in that its weakest molecule gains 1.0 eV less than a lone one in r²SCAN+rVV10. Any one molecule's loss can relieve that, so a fast loss may only thin the layer."]}}}, "SiO₂": {"form": "a layer of C₄H₉S from BuSH, held by S–Si bonds, in place of some of the face's OH (BuSH + OH* → C₄H₉S* + H₂O)", "molecules_in_the_cell": 5, "molecules_per_nm2": 3.4, "height_Å": 3.5, "bonds_to_the_face": {"S–Si": {"for_each_molecule": 1.0, "mean_Å": 2.11}}, "share_of_the_face_hidden_from_above": 0.94, "widest_opening_from_above_Å": 1.6, "widest_opening_with_one_missing_Å": 2.4, "face's_protons_left_in_the_cell": {"O–H": 1}, "energy_of_adding_the_first_eV": {"r²SCAN+rVV10": 0.24, "rev-vdW-DF2": 0.19, "optB88-vdW": 0.06, "HSE06-D3(BJ)": 0.06, "ωB97M-V": 0.2, "spread": "0.18 eV (75%)"}, "notes_on_the_results": {"doubts": ["By r²SCAN+rVV10 this form wouldn't be taken up in 100 s at 100 Pa and then stay for a second, between 100 and 300 °C, so the layer may not form.", "At 200 °C, with the inhibitor at 100 Pa and what it gives off at 0.1 Pa, this layer's free energy is about 1.7 eV a cell above that of the clean face, by r²SCAN+rVV10 and a lone molecule's thermal terms. So it would fill only with more of the inhibitor, or less of that gas."]}}}, "precursor_on_a_full_layer": {"Ru(0001)": {"note": "These take the layer as given, though r²SCAN+rVV10 doesn't show it to stay at 250 or 400 or 550 °C.", "whole_molecule": {"held_by": "no bond or hydrogen bond, going by distances", "shortest_distances_Å": {"its Ta to an inhibitor's H": 2.59}, "height_of_its_Ta_above_the_undisturbed_layer's_highest_heavy_atom_Å": 2.7, "bader_charge_of_the_bound_molecule_e": -0.33, "binding_energy_eV": {"r²SCAN+rVV10": -0.66, "rev-vdW-DF2": -0.59, "optB88-vdW": -0.8, "spread": "0.21 eV (32%)"}, "vibrations": "estimated", "desorption": {"log10_prefactor_per_second_at_400_C": 16.7, "log10_rate_constant_per_second": {"r²SCAN+rVV10": [11.6, 12.8, "at once"], "rev-vdW-DF2": [12.4, "at once", "at once"], "optB88-vdW": [10.3, 11.8, 12.6], "spread": [2.1, null, null]}}}, "other_reactions": [{"equation": "TaCl₅ → TaCl₄* + Cl*", "doubts": ["Some of these results are doubtful; see the notes after them."], "r²SCAN+rVV10": {"reaction_energy_eV": 0.83}, "notes_on_the_results": {"doubts": ["At 400 °C its product mostly falls back.", "Its saddle wasn't followed down to the reactants and the products.", "The search moved inhibitors by up to 2.9 Å across the face, and the energies include that. No barrier to those moves was calculated, so the layer may block more than this shows."]}}]}, "SiO₂": "It wasn't calculated, since this layer isn't shown to stay at any of these temperatures, by any of the methods."}, "precursor_on_a_layer_with_one_molecule_missing": {"SiO₂": "It wasn't calculated, since this layer isn't shown to stay at any of these temperatures, by any of the methods."}, "comparison": {"about": "These are calculated steps on ideal slabs, and no forecast of whether or where a film grows, even where the methods agree. A rule that we built on such steps called 22 of 50 published cases of selective deposition rightly (44%), where always saying “no selectivity” gets 25. What follows comes from the same states as the rates above. The precursor's uptake is how often an empty site gains it for at least a second. Where the bound molecule stays that long, every collision is assumed to count, less any that a calculated saddle before that state turns back. Otherwise it's the collisions times the chance of its likeliest reaction that leaves its central atom there. It has a range where a product can fall back or carry that atom off, or where the whole molecule, if it ignored its neighbours, would fill most sites but leaves within a second, as the further step that uses that state up takes a second or no time. Where r²SCAN+rVV10 has a by-product leave within that second, its calculated exit is the further step, and gives no range. By our own criterion the inhibitor stays where a lone molecule takes the layer's form within 100 s at 100 Pa, and then can't return to the gas within a second. A form that loses an H to a metal, or an acidic one to a bare metallic nitride's N or a metal's adsorbed O (whose hop to the metal is assumed), stays instead unless it's over 0.2 eV uphill in free energy, with that H adsorbed or gone as H₂ at 0.1 Pa, and always where we lack the H's energy. The layer is then taken to be complete, unless heat removes one of its molecules, or takes one over the top of a scission on a metal (other than a β hydrogen's), within a second, which may only thin it, and the precursor then has no rate. Nor has it where a form that wouldn't last crosses such a top, or loses one of two fragments other than H, sooner than it returns to the gas. Otherwise, where no form stays the surface is taken to be clean, though a few molecules may still break there, and where only another form does, whose layer wasn't calculated, the precursor has no rate. A layer is full by our own cut-off on what a further molecule gains, and a missing molecule's site is as it was before the inhibitor came. Further bonds, cross-links and reactions of a molecule's leftover ligands are left out, and only a few sorts of loss were searched. A form that has given off a by-product is assumed not to return, though on a hydroxylated oxide it might, by taking a neighbouring OH's proton.", "the_inhibitor's_fate": {"Ru(0001)": {"r²SCAN+rVV10": ["thins or decomposes", "thins or decomposes", "thins or decomposes"], "rev-vdW-DF2": ["thins or decomposes", "thins or decomposes", "thins or decomposes"], "optB88-vdW": ["thins or decomposes", "thins or decomposes", "thins or decomposes"]}, "SiO₂": {"r²SCAN+rVV10": ["reacts too slowly to stay", "reacts too slowly to stay", "reacts too slowly to stay"], "rev-vdW-DF2": ["reacts too slowly to stay", "reacts too slowly to stay", "reacts too slowly to stay"], "optB88-vdW": ["reacts too slowly to stay", "reacts too slowly to stay", "reacts too slowly to stay"], "HSE06-D3(BJ)": ["reacts too slowly to stay", "reacts too slowly to stay", "reacts too slowly to stay"], "ωB97M-V": ["reacts too slowly to stay", "reacts too slowly to stay", "reacts too slowly to stay"]}}, "log10_of_the_precursor's_uptake_on_Ru(0001)_over_that_on_SiO₂": {"without the inhibitor": {"r²SCAN+rVV10": [0.0, 0.2, 0.4], "rev-vdW-DF2": [0.4, 0.8, 1.0], "optB88-vdW": [0.0, 0.1, 0.2], "spread": [0.4, 0.7, 0.8]}}, "at_400_C": {"the inhibitor": "By r²SCAN+rVV10, on Ru(0001) the inhibitor thins or decomposes, and on SiO₂ it reacts too slowly to stay. On Ru(0001) heat breaks up a better-held molecule of the layer in very roughly 10^-8 s (C₄H₉S* → C₄H₉* + S*, +0.2 eV), though its fragments may rejoin. What that leaves can differ from the calculated gap.", "without the inhibitor": "By r²SCAN+rVV10, on Ru(0001) the precursor binds by 4.1 eV and stays, and is assumed to be taken up at every collision, which is an upper limit, as any barrier on its way in is left out. On SiO₂ the precursor is taken up by reacting (O–H* + TaCl₅ → O–TaCl₄* + HCl), at about 10^4 s⁻¹. Its calculated uptake is within tenfold on the two by all 3 methods. It's over 1 s⁻¹ on both by all 3 methods."}}, "run_times": {"about": "Measured hours of all the calculations that this pair draws on, most of which other records share. A card is a GPU.", "programs": ["dft", "dft", "PET-MAD-S 1.6.0", "dft-python", "simple-dftd3 1.7"], "r²SCAN+rVV10": {"core_hours": 2247.72}, "rev-vdW-DF2": {"core_hours": 252.08}, "optB88-vdW": {"core_hours": 294.58}, "HSE06-D3(BJ)": {"core_hours": 5.39, "card_hours": 0.09}, "ωB97M-V": {"core_hours": 13.38, "card_hours": 0.16}, "searches, and other runs": {"core_hours": 718.88, "card_hours": 0.25}}}